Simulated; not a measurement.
{"formula": "MnSbSe", "space_group": "P2_1/c", "property": "magnetic ground state among collinear orders", "method": {"name": "r²SCAN", "program": "dft", "known_error": "On metals of V to Ni other than oxides and halides in our tests, it told rightly whether a magnet has a net moment or is an antiferromagnet in 82 of 96, made strong magnets' net moments 14% too large on average, and gave moments to 13 of 22 that have no magnetic order. Its competing phases and elements may have used any of our builds. Put on one zero, their energies agreed within 0.13 meV per atom in nine of ten, but about one magnetic run in fifty ended in another state."}, "notes": ["The moments are spins alone, and a site's is that within a sphere whose radius is about 0.4 of its atom's shortest bond.", "The values with spin–orbit coupling rest on a further run, with no atom moved and the spins started along c. All the others leave it out.", "The polarisation is averaged over about 0.1 eV.", "In our tests r²SCAN made most magnetic metals' net moments too large, a few by over half. A weak moment can be several times too large, and even a large one may not be real.", "r²SCAN's large moments on Mn made several metals' volumes over 5% too large in our tests."], "caution": "Some of these results are doubtful; see the notes after them.", "structure": {"cell": {"a": 6.725, "b": 6.619, "c": 6.682, "beta": 105.33}, "sites": [["Mn", "4e", 0.2258, 0.0139, 0.2374], ["Sb", "4e", 0.3544, 0.6257, 0.1493], ["Se", "4e", 0.1536, 0.1175, 0.8442]], "relaxed_in": "r²SCAN", "starting_structure": "a calculated one from the Alexandria database"}, "values": {"magnetic_order": "ferromagnetic", "kind_of_order_is_decided_in_this_method": true, "net_moment_μB_per_formula_unit": 4.0, "magnetisation_T": 0.65, "site_moments_μB": {"Mn": 4.03, "Sb": -0.13}, "spin_polarisation_at_fermi_level_percent": 97, "whole_band_gap_of_the_insulating_spin_eV": 0.67, "with_spin_orbit": {"sizes_of_spin_moments_μB": {"Mn": 4.03}, "net_spin_moment_μB_per_formula_unit": 4.0}, "without_it_on_the_same_k_points": {"sizes_of_spin_moments_μB": {"Mn": 4.03}, "net_spin_moment_μB_per_formula_unit": 4.0}, "list_of_orders": [{"order": "parallel spins", "energy_meV_per_magnetic_atom": 0}, {"order": "spins opposed in all of the Mn–Mn pairs at 3.77 Å, none at 4.37 Å and all at 4.52 Å", "energy_meV_per_magnetic_atom": 19.3}, {"order": "spins opposed in half of the Mn–Mn pairs at 3.77 Å, half at 4.37 Å and none at 4.52 Å", "energy_meV_per_magnetic_atom": 57}, {"order": "spins opposed in none of the Mn–Mn pairs at 3.77 Å, none at 4.37 Å and half at 4.52 Å", "energy_meV_per_magnetic_atom": 74}]}, "ground_state": {"method": "r²SCAN", "program": "dft", "energy_above_hull_meV_per_atom": 216}, "notes_on_the_results": {"notes": ["By their coarse meshes of k-points, the list's energies can be several meV off.", "This is the lowest state found from 19 collinear starts. The list's distances and energies, per Mn, are from rougher runs with fewer k-points, on the structure relaxed from parallel spins. With the two compared states relaxed and with the full k-points, the best other state lies 4.2 meV per Mn higher. The list leaves out further states, from +77 up.", "The best other state, which lay at +19.3 meV per Mn in the rougher runs, has relaxed into a structure that differs from the ground state's by a strain of up to 2.3% and shifts of up to 0.08 Å. A start with parallel spins that is relaxed from there reaches no clearly lower form.", "It is a half-metal, with its gap in the minority spin."]}}